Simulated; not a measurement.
{"formula": "TlBiTe2", "space_group": "R-3m", "property": "an insulator's quasiparticle gap, as photoemission measures it", "method": {"name": "a repeat of G₀W₀, starting from the crystal as relaxed in r²SCAN+rVV10", "program": "VASP 6.6.1", "settings": {"start": "r²SCAN"}, "as_run": ["G₀W₀ was repeated only on a coarser k-mesh and with the smaller bases, with no estimate of the repeat's own error. The corrections for finer meshes and for the largest basis are our DFT code's in both results, and are unchecked."], "by_quantity": ["band gap, least direct gap: G₀W₀ from r²SCAN"], "the_first_calculation_in_general": "One step of many-body perturbation theory corrects a starting functional's band edges for screened exchange and correlation. Excitons, phonons and spin–orbit coupling, which usually lower absorption edges, are left out. Started from r²SCAN it averaged 0.1 eV above 24 simple solids' measured gaps, and started from HSE06 0.3, scattering by 0.2. From r²SCAN, shallow filled d levels left gaps too narrow, by 1.4 eV in CuCl and 0.5 in ZnO, probably partly because our basis is incomplete. Our DFT code calculates the quasiparticle levels. Our own scripts extrapolate them in plane waves and k-points, interpolate the corrections onto the crystal's denser bands, and for heavy atoms may estimate spin–orbit coupling from its effect in r²SCAN."}, "notes": ["VASP repeated G₀W₀ from r²SCAN on the ground state's structure, with its own PAW files, on 4 k-points. VASP also repeated the runs that extrapolate the basis, up to a cutoff of 165 eV in the screening, on a coarse mesh. The corrections for finer meshes and higher cutoffs are our DFT code's."], "caution": "Some of these results are doubtful; see the notes after them.", "structure": {"cell": {"a": 4.522, "c": 23.504}, "sites": [["Tl", "3a", 0, 0, 0], ["Bi", "3b", 0, 0, 0.5], ["Te", "6c", 0, 0, 0.242]], "relaxed_in": "r²SCAN+rVV10", "starting_structure": "a calculated one from the Materials Project"}, "values": {"band_gap_by_G₀W₀_from_r²SCAN_in_eV": 0.79, "least_direct_gap_by_G₀W₀_from_r²SCAN_in_eV": 0.79, "excess_of_the_least_direct_gap_over_the_band_gap_by_G₀W₀_from_r²SCAN_in_eV": 0}, "notes_on_the_results": {"notes": ["Band gap by G₀W₀: 0.79 eV with VASP's runs in place of those of our DFT code, against 0.78 from our DFT code alone.", "G₀W₀ was repeated only on a coarser k-mesh and with the smaller bases, with no estimate of the repeat's own error. The corrections for finer meshes and for the largest basis are our DFT code's in both results, and are unchecked."]}, "run_times": {"this_calculation": ["VASP, G₀W₀@r²SCAN quasiparticle energies with their ground state, 3 runs (4 atoms, 4 k-points): from 69 s (720 bands, 165 eV screening cutoff) to 81 s (368 bands, 100 eV screening cutoff) on 16 vCPUs (AMD EPYC), summing to 3.8 min."]}}